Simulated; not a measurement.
{"formula": "V2NiPd6", "space_group": "Fmmm", "property": "orbital make-up of the electronic states", "method": {"name": "r²SCAN, with Löwdin's projections of the states", "program": "our DFT code", "known_error": "In our tests on 61 crystals, our DFT code and VASP agreed within 0.05 eV on a centre and 1 point on a share nine times in ten, but another choice of orbitals often changes a share by 10 to 60% of itself, and typically moves a centre by 0.1 eV, or by 0.3 for an early metal's d and 0.7 for a metal's p."}, "notes": ["Our DFT code projects the states on free atoms' orbitals, made orthogonal by Löwdin's method, and our own script averages over energy, so counts and shares are approximate.", "A shell's centre is the mean energy of the middle 80% of its filled states, over all its element's atoms, and its marks are the means around their 10% and 90% points. Its count includes its share of the bonds, so a formally empty shell has one too.", "Energies are from the Fermi level, and states are counted down to −12 eV, or −17 for V 3d. A shell may have gaps between its marks, so its centre is a mean and needn't be a level. Weight in a distant band can pull a mark far out, and the centre too.", "Densities of states are of both spins, and are converged to about 5%, except beside narrow peaks and in dips. Those at the Fermi level are averaged over about 0.1 eV, so beside a steep edge they take in its tail.", "The rest of the states lies in shells that aren't named, such as most elements' outer s, or in no orbital, as between the atoms. Most metals' empty p shells aren't projected on, so their neighbours' counts and shares take in part of that weight.", "The remaining notes are on the crystal's structure and ground state.", "r²SCAN can give a metal moments that are too large, or that the real one lacks, and can choose the wrong order."], "caution": "The crystal's structure or ground state is in some doubt; see the notes after the results.", "structure": {"cell": {"a": 3.894, "b": 11.24, "c": 11.597}, "sites": [["V", "8i", 0, 0, 0.3418], ["Ni", "4a", 0, 0, 0], ["Pd", "8h", 0, 0.3402, 0], ["Pd", "16m", 0, 0.1553, 0.1674]], "relaxed_in": "r²SCAN", "starting_structure": "a calculated one from the Alexandria database"}, "values": {"filled_shells": {"V 3d": {"electrons_per_atom": 3.7, "centre_eV": -2.31, "lower_mark_eV": -4.8, "upper_mark_eV": -0.3}, "Ni 3d": {"electrons_per_atom": 8.8, "centre_eV": -1.74, "lower_mark_eV": -3.9, "upper_mark_eV": -0.6}, "Pd 4d": {"electrons_per_atom": 9.3, "centre_eV": -3.3, "lower_mark_eV": -5.1, "upper_mark_eV": -1.3}}, "states_at_the_fermi_level_per_eV_per_atom": 0.7, "mean_states_per_eV_per_atom_in_ranges_from_the_fermi_level": {"−1.5 to 0 eV": 1.1, "−0.3 to 0 eV": 0.81, "0 to 0.3 eV": 0.78, "0 to 1.5 eV": 0.88}, "shares_at_the_fermi_level_percent": {"V 3d": 40, "Pd 4d": 32, "Ni 3d": 15, "the rest": 13}, "states_at_the_fermi_level_per_eV_per_atom_of_its_element": {"V 3d": 1.25, "Ni 3d": 0.92, "Pd 4d": 0.34}}, "ground_state": {"method": "r²SCAN", "program": "our DFT code", "energy_above_hull_meV_per_atom": 9, "magnetic_order": "ferrimagnetic", "kind_of_order_is_decided_in_this_method": false}, "notes_on_the_results": {"notes": ["Within 1.5 eV of the Fermi level the density of states, per eV and atom and averaged over about 0.1 eV, is highest (1.87) at the lower end of that range. Within 1.5 eV of the Fermi level it is lowest (0.55) at +1.40 eV.", "The remaining notes are on the crystal's structure and ground state.", "The magnetic order is undecided, since the lowest states are too close to rank with confidence."]}, "run_times": {"this_property": ["Our DFT code, r²SCAN single point with density of states (9 atoms, 10×10×10 k-mesh, 19×19×19 k-mesh for the density of states, spin-polarised): 2.7 min on 16 vCPUs (AMD EPYC)."]}}